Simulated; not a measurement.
{"formula": "TaO2Cl", "space_group": "Cmcm", "property": "Bader charges", "method": {"name": "r²SCAN+rVV10, with Bader's analysis of the density", "program": "our DFT code", "known_error": "In our tests on over 100 crystals, our DFT code's and VASP's mean charges of an element differed by 0.01 e in the median, and by about 0.3 e at most, in perchlorates, where our DFT code's match a calculation with all the electrons."}, "notes": ["A Bader charge is not an oxidation state: in a salt it's usually smaller, and in an alloy it also counts how the atoms share the space.", "Our own script averages the atoms' charges, and gives any maximum of the density on a bond between two like atoms of a non-metal or metalloid to those atoms.", "The values leave out spin–orbit coupling.", "The remaining notes are on the crystal's structure and ground state.", "The gap in r²SCAN+rVV10 is typically 20 to 30% too narrow, by our tests."], "values": {"mean_charges_e": {"Ta": 2.99, "O": -1.19, "Cl": -0.6}, "mean_basin_volumes_Å3": {"Ta": 9.4, "O": 12.9, "Cl": 27.8}}, "structure": {"cell": {"a": 3.805, "b": 18.129, "c": 3.657}, "sites": [["Ta", "4c", 0, 0.0792, 0.25], ["O", "4c", 0, 0.5908, 0.25], ["O", "4c", 0, 0.9657, 0.25], ["Cl", "4c", 0, 0.8173, 0.25]], "relaxed_in": "r²SCAN+rVV10", "starting_structure": "a calculated one from the Open Quantum Materials Database"}, "ground_state": {"method": "r²SCAN+rVV10", "program": "our DFT code", "energy_above_hull_meV_per_atom": 9, "magnetic_order": "none"}, "run_times": {"this_property": ["Our DFT code, r²SCAN+rVV10 single point with Bader charges (8 atoms, 280 k-points): 16 s on 4 vCPUs (Intel Xeon)."]}}